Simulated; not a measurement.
{"material": "amorphous SiO₂/largely crystalline HfO₂ with an oxide layer of Lu", "family": "dipole layers between amorphous silica and largely crystalline hafnia", "design": {"dopant": "Lu", "codopant": null, "share": 50}, "added_cations_1e14_per_cm2": {"Lu": 7.26}, "method": "Learned potentials made this structure. NEP89 quenched the two films, and PET-MAD relaxed them, and then, with every mass set to 25 u, melted the middle of the stack at 5000 K, held it at 3200 K for 4.5 ps, cooled it to 1400 K in 9 ps and then to 100 K, and relaxed it. r²SCAN at 500 eV (PAW, Γ point, dipole correction) then relaxed it for up to 12 steps, towards 0.12 eV/Å. Atoms tagged 0 stayed where the potentials put them, and those tagged 2 moved as one body. The undoped stacks' and crystalline oxides' values were calculated beforehand in the DFT code, with the same PAW files. A threshold shift is the vacuum step of a blank, which is the same stack with a layer of HfO₂, less this stack's.", "check_against_measurements": "This method missed its check: for six elements, differences between mean shifts were 0.32 V off, where 0.25 was allowed and predicting no change gives 0.44. That supports a large change's direction, and not its size. The other quantities are unchecked. No measured shift was compared for Lu.", "limits": "There is no silicon channel, gate metal or fixed charge, and the layer was put at the interface by hand. The potentials have no explicit long-range electrostatics. PET-MAD's energies favour large dipoles more than r²SCAN's do, so it probably exaggerates differences between layers. The slab's free faces can set its gap. The melt's height is fixed by an assumed volume for each oxide, which the added thickness mostly repeats.", "note": "This is one small glass. Its step scatters from glass to glass by 0.6 to 1.2 V, depending on the layer, so only the mean of many is a prediction. A state's shares are as the DFT code divides it among the atoms, and another division would give other shares.", "zero_of_the_shifts": "The blank only adds HfO₂ to HfO₂, which should shift nothing, yet its vacuum step lies 0.26 ± 0.05 V from that of the stack with no layer, for an unknown cause. So the zero of these shifts is unsure by about that much, and those from the blank were mostly more negative than the measured ones. This layer's mean shift is negative from the blank and positive from the stack with no layer, so the calculation doesn't show which way it moves a threshold.", "threshold_shift_of_all_cells_V": {"mean": -0.252, "standard_error": 0.076, "cells": 128, "mean_from_the_stack_with_no_layer": 0.013}, "r2SCAN": {"vacuum_step_hafnia_less_silica_eV": -1.715, "slab_gap_eV": 4.172, "highest_filled_state_shares": {"Si": 0.0, "O": 0.89, "Hf": 0.02, "Lu": 0.08}, "lowest_empty_state_shares": {"Si": 0.01, "O": 0.46, "Hf": 0.46, "Lu": 0.07}, "threshold_shift_V": -0.427, "largest_force_left_eV_per_angstrom": 0.458, "dopants": {"Lu": {"effective_coordination_number": 5.41, "oxygen_bond_angstrom": 2.235, "share_of_its_oxygens_on_Si": 0.47, "share_of_its_oxygens_on_Hf": 0.69}}, "Si_O_Si_bridges": 39, "oxygens_on_one_Si": 18, "O_O_bonds": 0}, "structure_from_the_learned_potentials": {"cell_angstrom": [10.5, 10.5, 29.0], "elements": "Si Si O O O Si O Si Si O O Si O O Si O O O O O O Si O O Si Si Si Si O O O Si O O O O Si O Si O O O O O Si O O O Si O O Si O Si O O Si O O O Si O Si O O O O O Si O Si O Hf O Hf O O O O O O O O O Hf Hf Hf Hf O O O O O O O Hf Hf Hf O O O O O Hf Hf O O O O Hf O Hf O O O Hf O Hf Hf O Hf O O Hf O O O O Hf Hf Hf O Hf O O O O O Hf O Hf O O O O O O O O O O Lu Lu Lu O O Lu O O Lu Lu Lu O Lu", "tags": "11010011101110000100101101000010011000100000001101111100010111110011101111111111112121212122211211222122222122221212212212121221212111212111122211111111111111111111", "positions_angstrom": [[8.796, 5.017, 13.067], [5.796, 7.571, 9.488], [6.332, 1.3, 5.147], [4.276, 2.475, 10.638], [5.314, 8.679, 8.355], [4.929, 1.329, 6.001], [8.361, 1.731, 13.252], [7.579, 3.886, 10.464], [2.555, 0.134, 13.463], [9.841, 3.925, 6.874], [6.066, 4.385, 10.816], [8.491, 1.353, 11.653], [1.268, 3.57, 11.406], [1.359, 10.039, 5.394], [8.41, 9.022, 7.341], [3.289, 8.158, 5.574], [5.456, 6.79, 6.37], [8.63, 4.656, 11.473], [3.045, 9.826, 7.587], [9.927, 9.384, 6.912], [4.523, 6.68, 9.961], [8.284, 3.799, 7.336], [1.962, 1.24, 10.345], [1.429, 9.321, 16.549], [10.483, 0.13, 6.039], [0.024, 9.178, 15.699], [7.74, 1.018, 5.922], [6.879, 6.454, 7.065], [4.402, 2.863, 6.081], [0.426, 1.409, 6.909], [10.004, 1.671, 11.114], [3.821, 6.833, 6.353], [3.861, 0.31, 5.311], [8.394, 2.587, 15.744], [7.388, 4.74, 13.819], [8.003, 7.577, 6.736], [0.567, 2.962, 7.3], [3.082, 6.84, 7.832], [0.801, 2.374, 10.416], [7.867, 2.301, 6.908], [8.279, 9.181, 8.933], [9.19, 0.723, 5.168], [6.716, 6.516, 8.684], [3.444, 5.372, 5.727], [4.472, 10.071, 8.36], [1.948, 3.514, 6.726], [0.437, 7.925, 14.749], [4.224, 10.462, 9.888], [2.856, 9.693, 5.956], [2.151, 6.086, 15.744], [7.503, 2.304, 10.817], [3.482, 5.836, 9.021], [6.682, 8.202, 10.688], [8.818, 3.743, 16.892], [8.104, 3.951, 8.928], [0.556, 2.949, 8.918], [3.469, 4.04, 6.676], [3.376, 10.497, 14.904], [7.447, 10.14, 6.703], [2.942, 3.282, 16.054], [4.876, 3.604, 11.633], [1.416, 1.237, 13.603], [2.141, 4.943, 11.497], [1.464, 6.041, 12.434], [3.98, 4.497, 8.181], [5.157, 0.792, 7.534], [2.233, 5.478, 9.956], [8.06, 10.328, 11.391], [3.506, 1.072, 10.806], [7.414, 4.981, 6.64], [8.166, 8.932, 10.536], [9.438, 8.166, 11.09], [7.386, 6.479, 19.801], [5.386, 2.918, 13.003], [7.546, 1.57, 19.602], [5.685, 6.055, 17.473], [8.985, 5.378, 19.589], [5.904, 0.2, 19.568], [5.752, 5.314, 19.988], [1.193, 4.801, 19.133], [2.264, 7.581, 20.141], [9.874, 0.065, 15.152], [2.302, 9.536, 23.844], [0.193, 9.992, 19.13], [2.3, 2.851, 22.319], [3.991, 1.42, 16.252], [5.8, 8.1, 22.324], [9.206, 8.848, 18.47], [4.051, 6.697, 21.838], [8.125, 0.164, 18.14], [9.302, 9.532, 23.849], [7.55, 9.219, 22.032], [2.3, 1.475, 23.791], [9.146, 7.894, 20.258], [3.66, 4.616, 12.005], [4.053, 0.186, 23.416], [6.627, 3.034, 14.507], [0.766, 1.28, 19.756], [2.301, 6.726, 23.794], [0.551, 9.219, 22.028], [0.554, 6.698, 21.837], [7.49, 7.741, 18.231], [0.55, 3.969, 22.026], [5.801, 2.852, 22.319], [7.552, 0.185, 23.417], [2.298, 4.284, 23.845], [7.549, 6.699, 21.838], [5.553, 4.0, 15.88], [4.05, 1.448, 21.835], [7.551, 5.435, 23.417], [0.553, 1.447, 21.833], [9.301, 2.851, 22.318], [9.403, 2.148, 20.132], [5.802, 4.28, 23.848], [3.877, 10.496, 17.739], [4.05, 5.435, 23.42], [7.552, 1.447, 21.834], [4.006, 5.338, 16.164], [0.552, 5.435, 23.416], [9.301, 6.722, 23.792], [2.061, 9.022, 18.552], [4.051, 3.97, 22.031], [3.602, 5.014, 18.202], [9.301, 8.101, 22.323], [3.726, 7.902, 18.077], [4.054, 9.222, 22.027], [9.301, 1.471, 23.787], [5.632, 7.878, 20.115], [2.302, 8.102, 22.322], [4.12, 1.19, 19.675], [0.552, 0.186, 23.415], [9.16, 8.642, 16.44], [4.099, 6.56, 19.61], [4.163, 2.464, 18.101], [5.8, 9.529, 23.853], [5.87, 2.645, 20.128], [9.302, 4.282, 23.846], [2.39, 2.59, 20.118], [2.051, 3.495, 17.947], [0.39, 7.584, 18.254], [0.241, 6.297, 19.789], [5.802, 1.47, 23.786], [7.552, 3.97, 22.029], [5.798, 6.721, 23.794], [4.678, 6.931, 15.171], [9.996, 4.172, 13.846], [8.488, 5.294, 16.428], [3.62, 0.551, 12.32], [7.803, 3.179, 18.127], [10.478, 3.792, 16.759], [5.898, 1.353, 15.664], [10.232, 2.108, 14.396], [0.038, 5.715, 15.334], [5.606, 9.074, 18.18], [6.437, 9.041, 16.186], [2.082, 9.077, 13.214], [5.722, 3.998, 18.314], [1.29, 1.69, 17.898], [9.267, 6.506, 13.511], [0.318, 7.741, 12.544], [7.762, 0.149, 15.999], [6.874, 6.93, 16.037], [2.51, 10.442, 19.949], [2.81, 8.132, 15.1]]}, "structure_after_r2SCAN": {"cell_angstrom": [10.5, 10.5, 29.0], "elements": "Si Si O O O Si O Si Si O O Si O O Si O O O O O O Si O O Si Si Si Si O O O Si O O O O Si O Si O O O O O Si O O O Si O O Si O Si O O Si O O O Si O Si O O O O O Si O Si O Hf O Hf O O O O O O O O O Hf Hf Hf Hf O O O O O O O Hf Hf Hf O O O O O Hf Hf O O O O Hf O Hf O O O Hf O Hf Hf O Hf O O Hf O O O O Hf Hf Hf O Hf O O O O O Hf O Hf O O O O O O O O O O Lu Lu Lu O O Lu O O Lu Lu Lu O Lu", "tags": "11010011101110000100101101000010011000100000001101111100010111110011101111111111112121212122211211222122222122221212212212121221212111212111122211111111111111111111", "positions_angstrom": [[8.691, 4.579, 13.169], [5.758, 7.555, 9.469], [6.332, 1.3, 5.147], [4.162, 2.365, 10.485], [5.314, 8.679, 8.355], [4.929, 1.329, 6.001], [8.318, 1.536, 13.139], [7.59, 3.649, 10.426], [2.306, -0.269, 13.196], [9.841, 3.925, 6.874], [6.083, 4.182, 10.709], [8.54, 1.189, 11.556], [1.335, 3.464, 11.403], [1.359, 10.039, 5.394], [8.41, 9.022, 7.341], [3.289, 8.158, 5.574], [5.456, 6.79, 6.37], [8.59, 4.292, 11.56], [3.045, 9.826, 7.587], [9.927, 9.384, 6.912], [4.511, 6.646, 9.966], [8.284, 3.799, 7.336], [1.896, 1.12, 10.214], [1.264, 8.731, 16.461], [10.483, 0.13, 6.039], [-0.034, 8.678, 15.504], [7.74, 1.018, 5.922], [6.879, 6.454, 7.065], [4.402, 2.863, 6.081], [0.426, 1.409, 6.909], [10.005, 1.626, 11.033], [3.821, 6.833, 6.353], [3.861, 0.31, 5.311], [8.254, 2.005, 15.648], [7.242, 4.303, 13.903], [8.003, 7.577, 6.736], [0.567, 2.962, 7.3], [3.082, 6.84, 7.832], [0.806, 2.306, 10.376], [7.867, 2.301, 6.908], [8.279, 9.181, 8.933], [9.19, 0.723, 5.168], [6.716, 6.516, 8.684], [3.444, 5.372, 5.727], [4.472, 10.071, 8.36], [1.948, 3.514, 6.726], [0.477, 7.578, 14.435], [4.206, 10.354, 9.901], [2.856, 9.693, 5.956], [1.94, 5.556, 15.487], [7.5, 2.031, 10.632], [3.47, 5.824, 9.018], [6.589, 8.218, 10.684], [8.584, 3.095, 16.86], [8.104, 3.951, 8.928], [0.556, 2.949, 8.918], [3.469, 4.04, 6.676], [3.112, 9.963, 14.619], [7.447, 10.14, 6.703], [2.476, 2.604, 15.747], [4.908, 3.38, 11.495], [1.086, 0.726, 13.416], [2.262, 4.789, 11.498], [1.72, 5.893, 12.556], [3.98, 4.497, 8.181], [5.157, 0.792, 7.534], [2.251, 5.439, 9.999], [8.278, 10.108, 11.408], [3.411, 0.962, 10.745], [7.414, 4.981, 6.64], [8.129, 8.776, 10.485], [9.242, 7.714, 10.902], [7.168, 5.52, 19.46], [5.449, 2.538, 12.744], [7.245, 0.616, 19.319], [5.382, 5.063, 16.924], [8.752, 4.362, 19.257], [5.673, -0.79, 19.443], [5.484, 4.396, 19.576], [1.13, 3.838, 19.162], [1.943, 6.562, 19.836], [9.699, -0.47, 15.075], [2.01, 8.479, 23.526], [-0.083, 8.918, 18.928], [2.008, 1.795, 22.0], [4.018, 0.809, 15.812], [5.507, 7.044, 22.006], [8.913, 7.9, 18.129], [3.758, 5.641, 21.52], [7.792, -0.81, 17.851], [9.009, 8.475, 23.531], [7.257, 8.163, 21.713], [2.007, 0.419, 23.473], [8.882, 6.885, 19.922], [3.771, 4.439, 11.972], [3.76, -0.87, 23.098], [6.631, 2.317, 14.268], [0.47, 0.267, 19.408], [2.008, 5.669, 23.476], [0.258, 8.162, 21.71], [0.261, 5.642, 21.519], [7.24, 6.78, 17.905], [0.258, 2.912, 21.708], [5.508, 1.796, 22.001], [7.259, -0.872, 23.099], [2.006, 3.228, 23.527], [7.256, 5.643, 21.52], [5.098, 2.817, 15.634], [3.757, 0.392, 21.517], [7.258, 4.379, 23.099], [0.26, 0.391, 21.515], [9.008, 1.795, 22.0], [9.108, 1.125, 19.851], [5.509, 3.224, 23.53], [4.306, 9.924, 17.248], [3.758, 4.379, 23.101], [7.259, 0.391, 21.516], [3.649, 4.489, 15.819], [0.259, 4.378, 23.098], [9.009, 5.666, 23.473], [1.74, 7.936, 18.238], [3.758, 2.913, 21.712], [3.273, 4.265, 17.86], [9.008, 7.045, 22.004], [3.573, 7.141, 17.898], [3.761, 8.165, 21.709], [9.008, 0.415, 23.469], [5.431, 6.896, 19.836], [2.009, 7.045, 22.003], [3.913, 0.267, 19.276], [0.259, -0.87, 23.096], [9.162, 7.85, 16.118], [3.834, 5.664, 19.32], [3.705, 1.695, 17.799], [5.508, 8.473, 23.535], [5.542, 1.688, 19.777], [9.009, 3.226, 23.528], [2.096, 1.512, 19.828], [1.766, 2.613, 17.752], [0.08, 6.478, 17.809], [-0.017, 5.293, 19.483], [5.509, 0.413, 23.468], [7.259, 2.913, 21.71], [5.505, 5.664, 23.476], [4.445, 5.958, 14.646], [9.891, 3.787, 13.966], [8.204, 4.629, 16.441], [3.434, 0.47, 12.269], [7.499, 2.36, 17.956], [10.251, 3.232, 16.756], [5.914, 0.512, 15.022], [10.265, 1.73, 14.627], [-0.22, 5.443, 15.52], [5.488, 8.204, 17.879], [6.337, 8.097, 15.809], [1.927, 8.736, 12.64], [5.388, 3.083, 17.945], [0.702, 0.937, 17.592], [9.122, 6.106, 13.533], [0.141, 7.34, 12.331], [7.552, -0.721, 15.666], [6.571, 5.977, 15.513], [2.329, 9.486, 19.326], [2.707, 7.173, 14.208]]}, "run_times": ["melt and quench of 2 cells with the learned potential PET-MAD, 64 runs (164 atoms): 2,737 to 4,659 s each on 4 vCPUs (AMD EPYC, Intel Xeon).", "r²SCAN relaxation, 128 runs (164 atoms): 130 to 1,307 s each on 16 vCPUs (AMD EPYC, Intel Xeon).", "HSE06 single point, 4 runs (164 atoms): 473 to 563 s each on 16 vCPUs (AMD EPYC)."]}